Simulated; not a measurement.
{"formula": "RuSi4P4", "space_group": "P1", "property": "point defect", "of": {"defect": "As on P's site", "site": ["P", "1a", 0.3425, 0.2297, 0.7592]}, "method": {"name": "HSE06 supercell at one k-point, with the atoms held where r²SCAN left them after a search in PBEsol, and corrected for its size", "program": "VASP 6.6.1, with our DFT code for the band gap and the permittivities, and pydefect 0.10.1 for the correction", "known_error": "This sort of defect wasn't checked systematically, but donors' levels deeper than 0.1 eV were 0.3 eV from measured ones on average, and anion vacancies' 0.5 eV."}, "notes": ["An electron that might trap itself beside it wasn't sought. Only the nearest neighbours are listed, so longer bonds may be left out.", "The remaining notes are on the crystal's structure and ground state.", "The gap in r²SCAN is typically 20 to 30% too narrow, by our tests."], "structure": {"cell": {"a": 4.952, "b": 5.652, "c": 6.181, "alpha": 85.5, "beta": 68.24, "gamma": 70.65}, "sites": [["Ru", "1a", 0, 0, 0], ["Si", "1a", 0.2375, 0.3455, 0.4333], ["Si", "1a", 0.3599, 0.5967, 0.8812], ["Si", "1a", 0.6713, 0.777, 0.2267], ["Si", "1a", 0.845, 0.974, 0.6902], ["P", "1a", 0.1609, 0.0181, 0.3199], ["P", "1a", 0.3425, 0.2297, 0.7592], ["P", "1a", 0.6209, 0.4132, 0.1237], ["P", "1a", 0.7677, 0.6447, 0.5643]], "relaxed_in": "r²SCAN", "starting_structure": "a calculated one from the Materials Project"}, "values": {"host_band_gap_eV": 2.24, "stable_charges": [0], "transition_levels": []}, "ground_state": {"method": "r²SCAN", "program": "our DFT code", "energy_above_hull_meV_per_atom": 0, "magnetic_order": "none"}, "notes_on_the_results": {"notes": ["Charges from +2 to −2 were calculated, in a supercell of 54 atoms whose images lie 9.6 Å apart. There, at one mean-value k-point, away from Γ, VASP relaxed 18 defect structures with PBEsol, and then, with r²SCAN, the best at each charge that the defect held. A relaxation stops, often at its first step in the second functional, once it is predicted to gain under 4 meV more in the first or 8 meV in the second, and that gain is counted. One that runs out of steps may have up to 50 meV left. The size correction (after Kumagai and Oba) uses a static permittivity of 15.4 to 17.8 by axis. Of three sites it is on the one that is lowest at a charge of 0, by 0.13 and 0.13 eV in PBEsol. Its other charges were started only there, and on another site its levels may differ. Of the four sites that P has, only three were calculated.", "VASP then ran HSE06 on two of the defect's structures and on the perfect cell, with the atoms held. Those are the states that were stable in r²SCAN or might become so, and the hybrid hasn't tested any other charge. The valence-band top is the perfect cell's highest level, moved by r²SCAN's step from its k-point to the true top, and the gap of 2.2 eV is HSE06's by our DFT code.", "The defect is neutral at every Fermi level, with no level found in the gap. No positive state was found to be stable in the gap. No negative state was found to be stable in the gap (though the crossing (0/−2) lies only 0.18 eV inside the conduction band).", "Counting from the valence-band top, the study from r²SCAN's energies, in the same gap, has no level in the gap.", "At a charge of 0, it has 3 Si at 2.33 to 2.40 Å and 1 Ru at 2.55 Å, where P had 3 Si at 2.26 to 2.32 Å and 1 Ru at 2.46 Å."]}, "run_times": {"this_property": ["Our DFT code, r²SCAN single point (9 atoms, 75 k-points): 9 s on 4 vCPUs (AMD EPYC).", "Our DFT code, HSE06 single point with band energies (9 atoms, 75 k-points, bands at 9 k-points): 2.1 min on 16 vCPUs (AMD EPYC).", "Our DFT code, r²SCAN single point with band energies (9 atoms, 150 k-points, bands at 4 k-points): 15 s on 4 vCPUs (AMD EPYC).", "Our DFT code, r²SCAN DFPT Γ-point phonons, permittivity and Born charges with their ground state (9 atoms, 120 k-points, further k-points of its own for the field's response): 59 s on 16 vCPUs (AMD EPYC).", "pydefect, finite-size charge corrections, 15 runs: 2 s each on 4 vCPUs (Intel Xeon), summing to 30 s.", "Its runs, timed or not, include those on the perfect crystal, and the semilocal search for the defect's structures."]}}